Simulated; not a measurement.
{"film": "amorphous In–Ga–Zn oxide (In:Ga:Zn = 1:1:2)", "defect": "an oxygen vacancy", "series": "Oxygen vacancies in amorphous In–Ga–Zn oxide (In:Ga:Zn = 1:1:2), from site to site", "method": "Plane-wave PAW DFT in our DFT code, at the one k-point (¼, ¼, ¼) and at the film's own fixed lattice. r²SCAN found the structures, with the middle of a smooth cutoff at 330 eV in the searches and then at 540 eV. HSE06, DD-PBE0 and HISS are single points at those structures, at 510 eV. DD-PBE0 has 1/ε∞ = 0.28 of exact exchange, by the film's calculated ε∞, and HISS is a double range-separated hybrid. An even number of electrons was relaxed without spin, and then tested for a lower magnetic state in r²SCAN, but in the hybrids only at saddles with a narrow gap. \"HSE06, relaxed\" is no single point, but has each structure converged again in HSE06. At each charge DFT relaxed starting structures about the site, and for a full shell that stayed there a learned potential proposed more. The lowest form at the site was taken, which needn't be the lowest in the cell. Where hops were searched, it then settled, step by step, into any lower minimum that it reaches with its electrons kept, either over less than 0.2 eV or, if that minimum is no hop away, by a way no higher than its lowest hop. Values are for the settled form unless they say otherwise. A vacancy lies at that O site of the perfect film which is left over when all O are matched to those by the least movement, so it can move while trapped electrons stay on some of the same metals. An ionised one often settles at another site, and its main level then includes that move. Annealing, which wasn't done, would let an ionised one find lower sites and the glass close up further about it, and so raise its levels. A formation energy has the Fermi level at the conduction edge, counts O from ½O₂ and H from ½H₂ at rest, and has Kumagai and Oba's correction for a charge's images. A level (q/q′) is the Fermi level at which those charges tie. Levels are counted from the same method's conduction edge in the perfect cell, with its atoms at rest, so a negative one is in the gap and a positive one in the band. That edge is at Γ, from a 2×2×2 mesh. Electrons that spread over more than a quarter of the atoms are the band's, and give no value. Atoms' shares and charges, lengths and harmonic wavenumbers are r²SCAN's. A free energy adds the ideal gas and three modes for each atom that comes or goes, and no other change in the film's vibrations or edges. To see whether the glass itself had relaxed, each full shell's form was undone, with any missing O put back in the best of up to 25 holes. A form one hop away wasn't, and may include such a gain. It's the end of one of the lowest few hops, and others may end lower. In, Ga and Zn count as bonded to O within 2.65, 2.35 and 2.5 Å, and to H within 2.45, 2.2 and 2.25. A bond to O is broken or made if it passes that by 0.15 Å on both sides. Coordinates are in Å from the O, the vacant site, the H or the middle of two H.", "film's_making": "The film is modelled by 8 cubic, periodic and stoichiometric cells of 162 atoms, with no surface and no hydrogen of their own. A learned potential cooled each from a melt, at 30 K/ps from 1,900 to 700 K, at no pressure. Most compositions were cooled more slowly, but those like this one then tend to crystallise. r²SCAN relaxed the cells to zero pressure, though a cube keeps a shear stress of about 1 GPa, and aged them: it put a vacancy (neutral, and +2) or a proton at each O, or a hydride beside each metal atom, relaxed, undid that and relaxed again, and kept any form that was over 0.04 eV lower with no O–O or metal–metal bond. A wider search can still find lower ones. A sputtered or ALD film isn't made so, and its structure may differ.", "known_errors": "At 34 sites r²SCAN's search was repeated with twice the effort and another seed. Of their 60 forms, 49 kept their energy within 0.05 eV. Seven came out lower, by up to 0.4 eV (about 30% of r²SCAN's gap), and four higher, by up to 0.75. Forms in five compositions were relaxed again in cells eight times as large, in r²SCAN at the lower cutoff and with no new search. Some bare vacancies then gave their electrons to the band, and fell by 0.4 to 1.5 eV (30% of r²SCAN's gap or more), so the small cell can hold forms that a film wouldn't. They were all three neutral ones whose filled level lay within 0.3 eV of the conduction edge, three of 13 from there to 0.7, and seven of nine at +1 within 0.6, but none of 13 deeper forms. With electrons kept at the defect, 39 levels moved by 0.05 eV (root mean square; 4% of that gap), and 81 formation energies by 0.06, but 20 others, in which more than five atoms move over 0.5 Å, by 0.18 (15%). At the same structures, 16 r²SCAN levels differed in VASP by 0.04 eV, and 40 formation energies by 0.07 (root mean squares; 3 and 5% of the gap). From each method's conduction edge, 29 levels lay on average 0.57 eV higher in r²SCAN than in the RPA with G₀W₀'s edge, and 0.40 higher in HSE06 (19 and 14% of G₀W₀'s gap). DD-PBE0's and HISS's differed from the RPA's by 2 and 5% of it (root mean squares), though their gaps are 17% wider. Where the ionised vacancy barely stays at its site, how far it settles depends on the search. ", "lab_check": "We found no measured thermodynamic level or formation energy of this defect in an amorphous film, so those and their trends with composition are unchecked. In crystalline ZnO, each method makes the vacancy deep, with no stable +1 charge, as is observed. Its filled level's depth there was 32% (1.0 eV) less than its absorption peak's energy in HSE06, which misses our bar of 0.8 eV, and 9 to 11% less in DD-PBE0 and HISS. With no bar set, 53 neutral vacancies' filled levels in amorphous InGaZnO₄ were compared with the mean optical depths of states in two sorts of transistor, which were put down to vacancies only by comparison with DFT. On average HSE06's were 17 and 31% too shallow, DD-PBE0's 36 and 13% too deep, and HISS's within 15%. HSE06's gap of amorphous InGaZnO₄ is 21% under measured ones, and DD-PBE0's and HISS's are 8 to 9% over.", "cell": {"atoms": "In18 Ga18 Zn36 O90", "side_Å": 12.73, "film's_density_g/cm³": 5.67}, "site": "cell 4, site 85 (GaZn2), an O that was chosen at random, apart from its cell's others", "that_O_in_the_perfect_film": {"its_metals_(and_how_many_O_each_has)": "Ga at 1.82 Å (4 O), Zn at 1.92 Å (4 O), Zn at 1.95 Å (4 O)", "Bader_charge_e": -1.28, "electron's_potential_energy_over_the_mean_at_O_eV": 0.39, "atoms_within_3.5_Å_xyz": "O 0.00 0.00 0.00; Ga -0.58 -0.99 1.41; Zn -0.32 -0.80 -1.71; Zn 1.89 0.48 0.07; O 0.70 -2.34 1.61; O -0.83 0.08 2.86; O 1.52 -1.31 -2.21; O -2.38 -1.52 1.34; O 1.98 2.08 1.34; O -1.96 -1.80 -1.99; O 2.47 1.75 -1.39; O -0.27 0.44 -3.30; Zn 0.49 3.34 0.82; O 3.40 -0.72 0.08"}, "cell's_gap_eV": {"r²SCAN": 1.33, "HSE06": 2.48, "DD-PBE0": 3.46, "HISS": 3.37, "HSE06, relaxed": 2.56}, "calculated_static_permittivity_in_the_correction": 11.5, "charges": [{"charge": "+2", "starting_structures": "27, of which 5 went to another place or bonding", "film's_change": {"furthest_move": "Ga by 1.16 Å", "move_over_0.5_Å": "1 Ga, 1 Zn and 1 O", "bonds_made": "1 Ga–O"}, "atoms_within_3.5_Å_xyz": "Zn -0.38 -1.13 -2.07; Zn 2.42 0.65 0.25; O 1.46 -1.27 -2.18; O 0.61 -2.33 1.67; O -0.80 0.14 2.83; Ga -0.93 -1.59 2.34; O 2.02 2.14 1.37; O -2.49 -1.55 1.39; O -2.11 -1.68 -1.94; O -0.30 0.42 -3.32; O 2.51 1.79 -1.35; O 3.36 -0.92 0.09", "formation_energy_eV": {"r²SCAN": 3.65, "HSE06": 3.99, "DD-PBE0": 4.85, "HISS": 5.02, "HSE06, relaxed": 4.05}, "of_which_the_images'_correction_in_r²SCAN_eV": 0.49, "a_lower_form_one_hop_away": {"hop": "the vacancy moves", "barrier_in_r²SCAN_eV": 0.58, "formation_energy_eV": {"r²SCAN": 2.92, "HSE06": 3.24, "DD-PBE0": 4.15, "HISS": 4.38}}}, {"charge": "+1", "starting_structures": "4, of which 1 gave electrons to the conduction band", "trapped_electrons": {"of_the_highest_filled_level": "Ga with 3 O has 26% (and gains 0.50 e), Zn with 3 O has 16% (and gains 0.20 e)", "closest_of_those_metals": "Ga–Zn at 3.02 Å, against 3.13 in the perfect film"}, "film's_change": {"furthest_move": "Zn by 0.46 Å"}, "trapped_electrons'_Kohn–Sham_level_eV": {"r²SCAN": -0.89, "HSE06": -1.54, "DD-PBE0": -2.45, "HISS": -2.17, "HSE06, relaxed": -1.5}, "formation_energy_eV": {"r²SCAN": 4.34, "HSE06": 4.5, "DD-PBE0": 4.98, "HISS": 5.27, "HSE06, relaxed": 4.54}, "of_which_the_images'_correction_in_r²SCAN_eV": 0.14}, {"charge": "0", "starting_structures": "25, of which 3 gave electrons to the conduction band", "trapped_electrons": {"of_the_highest_filled_level": "Ga with 3 O has 18% (and gains 0.72 e), Zn with 3 O has 16% (and gains 0.38 e), Zn with 3 O has 7% (and gains 0.16 e)", "closest_of_those_metals": "Ga–Zn at 2.57 Å, against 3.13 in the perfect film"}, "film's_change": {"furthest_move": "Zn by 0.31 Å"}, "atoms_within_3.5_Å_xyz": "Ga -0.49 -0.91 1.13; Zn -0.27 -0.71 -1.42; Zn 1.92 0.45 0.08; O -0.72 0.11 2.67; O 1.49 -1.32 -2.12; O 0.71 -2.34 1.59; O -2.35 -1.48 1.34; O 1.93 2.03 1.33; O -0.25 0.47 -3.08; O -1.89 -1.76 -1.96; O 2.43 1.73 -1.37; O 3.39 -0.77 0.08; Zn 0.47 3.36 0.82", "trapped_electrons'_Kohn–Sham_level_eV": {"r²SCAN": -1.0, "HSE06": -1.71, "DD-PBE0": -2.6, "HISS": -2.29, "HSE06, relaxed": -1.71}, "formation_energy_eV": {"r²SCAN": 3.75, "HSE06": 3.65, "DD-PBE0": 3.73, "HISS": 4.14, "HSE06, relaxed": 3.64}}], "level_(+2/0)_from_the_conduction_edge_eV": {"r²SCAN": 0.05, "HSE06": -0.17, "DD-PBE0": -0.56, "HISS": -0.44, "HSE06, relaxed": -0.21}, "that_level_with_the_lower_forms_one_hop_away_eV": {"r²SCAN": 0.42, "HSE06": 0.2, "DD-PBE0": -0.21, "HISS": -0.12}, "stable_charge_at_the_conduction_edge,_before_any_hop": {"r²SCAN": "+2", "HSE06": "0", "DD-PBE0": "0", "HISS": "0", "HSE06, relaxed": "0"}, "those_methods_agree_on_it": false, "levels_with_every_charge_at_the_chosen_site_eV": {"(+2/+1)": {"r²SCAN": 0.69, "HSE06": 0.51, "DD-PBE0": 0.13, "HISS": 0.25, "HSE06, relaxed": 0.48}, "(+1/0)": {"r²SCAN": -0.59, "HSE06": -0.86, "DD-PBE0": -1.26, "HISS": -1.13, "HSE06, relaxed": -0.9}}, "correlation_energy_U_there,_the_second_electron's_level_less_the_first's_eV": {"r²SCAN": -1.28, "HSE06": -1.37, "DD-PBE0": -1.39, "HISS": -1.38, "HSE06, relaxed": -1.38}, "repeats": [{"method": "Exact exchange with RPA correlation in our DFT code, on r²SCAN's orbitals, with a screening cutoff of 200 eV and at the same k-point and structures. The program warns of so coarse a mesh, but in one InGaZnO₄ cell a 2×2×2 one moved a level and two barriers by under 0.01 eV (about 1% of a barrier). The gap and the edge are G₀W₀'s, on r²SCAN, with a 2×2×2 mesh and a screening cutoff of 100 eV, and the images' correction is r²SCAN's.", "cell's_gap_eV": 2.98, "level_(+2/0)_from_the_conduction_edge_eV": -0.48}], "notes": ["In HSE06, the other charge is the stable one after that hop."], "note_on_the_runs": "A run of rough relaxations has up to four, with the time of all and the steps of the longest.", "run_times": ["rough r²SCAN relaxations of a search, in our DFT code, 25 runs (161 to 162 atoms): 49 to 607 s each on 8 vCPUs (AMD EPYC, Intel Xeon).", "relaxations with a learned potential, and not DFT, 2 runs (161 atoms): 3 s each on one shared H100.", "r²SCAN relaxation and single point, in our DFT code, 3 runs (161 atoms): 205 to 412 s each on 8 vCPUs (AMD EPYC).", "single points in HSE06, DD-PBE0, HISS, with the search for lower states, in our DFT code, 4 runs (161 to 162 atoms): 41 to 135 s each on one H200.", "HSE06 relaxation and single point, in our DFT code, 4 runs (161 to 162 atoms): 20 to 58 s each on one H200.", "rough r²SCAN relaxations of a search, in our DFT code (161 atoms): 238 s on 4 vCPUs (Intel Xeon).", "the molecule O₂ in each method, in our DFT code (2 atoms): 54 s on one H200.", "r²SCAN force constants by finite differences, in our DFT code (162 atoms): 202 s on 8 vCPUs (AMD EPYC).", "single point with r²SCAN, then GW, in our DFT code (162 atoms): 38 s on one H200.", "single point with r²SCAN, then the RPA, in our DFT code, 2 runs (161 atoms): 79 to 88 s each on one H200.", "rough r²SCAN relaxations of a search, in our DFT code (162 atoms): 8 s on one H200.", "r²SCAN relaxation and single point, in our DFT code (162 atoms): 12 s on one H200.", "single points in r²SCAN, HSE06, DD-PBE0, HISS, with the search for lower states, in our DFT code (162 atoms): 126 s on one H200.", "single points in HSE06, with the search for lower states, in our DFT code (162 atoms): 39 s on one H200."]}